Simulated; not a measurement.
{"material": "amorphous Si₆₃Al₃₇ oxynitride with 43% N", "family": "silicate glasses and oxynitrides", "design": {"base": "Si", "second": "Al", "second_percent": 37, "third": null, "third_percent": 0, "fourth": null, "fourth_percent": 0, "nitrogen": 43}, "nominal_atomic_percent": {"Al": 14.84, "N": 25.76, "O": 34.14, "Si": 25.26}, "method": "One cell of this glass, which learned potentials quenched from the melt and DFT then relaxed. One cell's values scatter about the glass's. Springs kept the hot anions from pairing. So fast a quench leaves more disorder than a real glass has, and the composition may really crystallise or unmix. VASP then calculated the cells in r²SCAN+rVV10 at one k-point, without spin. A cell counts as relaxed if no force is over 0.15 eV/Å. A learned potential proposes how the ions follow a strain or a field, and directions in which it slides are pinned. That can leave one cell's modulus a fifth too high. The moduli are Voigt's averages, an upper bound. Neighbours are counted within 1.32 times the cation's usual distance to its three nearest anions, and their means are over the cations. The mean bond length averages each kind of bond's median. The formation energy is from the elements' crystals and molecules, whose runs had their own cutoff and k-meshes, with no correction. The electrons' responses are plain r²SCAN's. The spectrum is of independent electrons on a finer mesh, with the empty bands raised by HSE06's shift. Tauc's line is fitted where α is 30,000 to 200,000 per cm, and no gap is given where it ends well below the cells' lowest transitions. The index is at 633 nm, from ε∞ in a finite field, with that spectrum's dispersion.", "check_against_measurements": {"summary": "Against measurements on dense films and bulk glasses of oxides and oxynitrides, this method's mean error, and its root-mean-square error in a change, were: density 1% low and 5% (45 cases); Young's modulus 18% low and 21% (29 cases); index 1% high and 3% (34 cases); dielectric constant κ 3% low and 37% (76 cases); Tauc gap 13% low and 23% (31 cases, and 1 with no value). Over amorphous materials of all sorts, they were 1% high and 2% for 50 bond lengths, and 1% high and 13% for 53 coordination numbers. No formation energy or thermal conductivity was compared.", "properties": {"density": {"bar": "met", "least_change_taken_as_resolved": "12%"}, "Young's modulus": {"bar": "missed, with an error in a change of 21% (23% among films), against a bar of 11% and 64% for predicting no change", "least_change_taken_as_resolved": "26%"}, "refractive index": {"bar": "missed, with an error in a change of 4.1% among films, against a bar of 3.5% and 19% for predicting no change", "least_change_taken_as_resolved": "7%"}, "dielectric constant κ": {"bar": "missed, with an error in a change of 37% (45% among films), against a bar of 15% and 90% for predicting no change", "least_change_taken_as_resolved": "45%"}, "Tauc gap": {"bar": "missed, with an error in a change of 23%, against a bar of 9% and 39% for predicting no change", "least_change_taken_as_resolved": "26%"}, "mean bond length": {"bar": "missed, with an error in a change of 2.7% among films, against a bar of 2% and 22% for predicting no change", "least_change_taken_as_resolved": "4%"}, "mean coordination number": {"bar": "missed, with an error in a change of 13% (15% among films), against a bar of 10% and 69% for predicting no change", "least_change_taken_as_resolved": "17%"}}}, "atoms_in_the_cell": {"Al": 14, "N": 26, "O": 34, "Si": 26}, "density_g_per_cm3": 2.875, "youngs_modulus_gpa": 162.084, "mean_coordination": 4.15, "mean_bond_length_angstrom": 1.751, "formation_energy_ev_per_atom": -2.122, "bulk_modulus_gpa": 118.527, "shear_modulus_gpa": 63.708, "failures": [], "structure_from_the_learned_potential": {"cubic_cell_side_angstrom": 10.534, "positions_angstrom": {"Al": [[7.966, 5.423, 7.629], [10.231, 0.398, 6.499], [5.605, 3.124, 7.826], [9.493, 10.309, 9.796], [4.928, 10.5, 3.277], [6.661, 8.12, 8.171], [5.411, 5.183, 2.885], [1.208, 8.587, 9.948], [3.53, 6.376, 5.362], [7.887, 9.929, 3.927], [6.934, 9.353, 1.13], [3.015, 6.923, 8.928], [0.697, 5.676, 0.451], [8.164, 6.783, 2.981]], "N": [[9.33, 0.459, 8.125], [2.227, 5.202, 1.354], [7.83, 10.482, 0.038], [7.71, 7.159, 6.707], [6.549, 3.689, 2.651], [8.01, 3.215, 4.761], [5.203, 6.893, 5.836], [5.196, 5.912, 1.19], [3.655, 2.981, 7.789], [5.42, 2.29, 6.108], [1.949, 3.19, 3.343], [0.013, 2.067, 5.587], [6.208, 4.87, 7.733], [8.004, 8.017, 4.389], [1.56, 10.483, 9.27], [0.729, 9.755, 1.014], [7.349, 7.391, 9.755], [2.214, 8.304, 7.895], [2.278, 7.665, 5.078], [2.715, 1.6, 5.387], [4.111, 3.54, 1.432], [9.152, 3.937, 7.319], [6.585, 1.705, 8.666], [1.384, 10.014, 6.291], [9.341, 5.938, 8.756], [3.362, 5.738, 7.144]], "O": [[6.564, 6.146, 3.813], [9.05, 9.825, 5.619], [9.305, 2.971, 2.19], [5.359, 8.456, 0.645], [3.029, 8.32, 10.371], [0.3, 8.233, 3.196], [1.904, 4.085, 5.843], [2.28, 1.609, 1.057], [8.877, 5.249, 3.125], [3.861, 9.965, 4.559], [9.724, 6.583, 0.816], [2.891, 7.778, 2.417], [9.87, 8.544, 9.581], [3.738, 0.276, 7.438], [10.382, 7.669, 6.307], [5.037, 7.358, 8.431], [9.247, 10.272, 2.88], [5.956, 1.566, 0.855], [6.909, 9.731, 7.597], [10.375, 1.489, 0.151], [7.386, 7.571, 1.645], [6.451, 9.68, 2.755], [1.194, 5.902, 3.579], [3.928, 10.069, 1.858], [7.963, 1.566, 6.408], [3.755, 5.322, 3.783], [1.355, 0.018, 3.603], [10.368, 4.075, 10.334], [6.69, 0.723, 4.335], [1.323, 6.752, 9.759], [3.66, 5.384, 9.617], [1.242, 4.333, 8.286], [8.107, 2.764, 10.477], [4.436, 1.739, 2.924]], "Si": [[5.051, 6.059, 7.376], [9.558, 2.844, 0.597], [1.692, 7.468, 3.51], [1.395, 8.233, 6.392], [1.293, 0.63, 0.247], [2.393, 0.012, 4.882], [2.26, 4.848, 3.004], [3.011, 2.431, 2.213], [7.115, 1.468, 10.246], [7.654, 0.627, 7.829], [3.782, 5.045, 0.624], [3.885, 1.74, 6.63], [10.201, 4.522, 8.545], [3.727, 8.634, 1.249], [1.524, 2.727, 5.027], [9.074, 7.107, 9.923], [2.372, 10.037, 7.865], [5.493, 2.662, 1.908], [0.228, 9.781, 2.641], [6.801, 2.032, 5.26], [6.715, 7.059, 5.202], [2.595, 4.221, 7.368], [9.132, 2.876, 6.034], [8.209, 3.785, 3.156], [6.252, 7.036, 0.507], [8.913, 8.188, 5.876]]}}, "structure_relaxed_by_dft": {"cubic_cell_side_angstrom": 10.52, "positions_angstrom": {"Al": [[7.954, 5.414, 7.628], [10.215, 0.397, 6.494], [5.599, 3.119, 7.816], [9.476, 10.299, 9.786], [4.929, 10.488, 3.283], [6.647, 8.117, 8.162], [5.408, 5.169, 2.889], [1.213, 8.584, 9.92], [3.525, 6.365, 5.351], [7.877, 9.919, 3.927], [6.922, 9.35, 1.144], [3.027, 6.935, 8.922], [0.697, 5.677, 0.454], [8.174, 6.779, 2.969]], "N": [[9.314, 0.457, 8.115], [2.22, 5.192, 1.351], [7.814, 10.466, 0.039], [7.699, 7.147, 6.698], [6.549, 3.681, 2.638], [8.005, 3.219, 4.754], [5.197, 6.881, 5.824], [5.206, 5.888, 1.186], [3.653, 2.981, 7.775], [5.418, 2.293, 6.097], [1.939, 3.183, 3.341], [0.011, 2.055, 5.582], [6.197, 4.866, 7.729], [7.997, 8.004, 4.383], [1.562, 10.48, 9.25], [0.728, 9.744, 1.006], [7.336, 7.373, 9.734], [2.216, 8.298, 7.885], [2.277, 7.659, 5.065], [2.711, 1.594, 5.378], [4.102, 3.531, 1.428], [9.138, 3.931, 7.314], [6.575, 1.701, 8.654], [1.381, 10.002, 6.279], [9.329, 5.93, 8.749], [3.348, 5.74, 7.136]], "O": [[6.568, 6.13, 3.804], [9.044, 9.814, 5.607], [9.302, 2.951, 2.195], [5.351, 8.445, 0.646], [3.03, 8.322, 10.349], [0.29, 8.215, 3.188], [1.893, 4.075, 5.843], [2.272, 1.606, 1.056], [8.883, 5.24, 3.12], [3.864, 9.943, 4.563], [9.709, 6.581, 0.824], [2.887, 7.764, 2.407], [9.858, 8.537, 9.567], [3.741, 0.276, 7.425], [10.372, 7.663, 6.306], [5.024, 7.36, 8.418], [9.231, 10.256, 2.868], [5.934, 1.55, 0.861], [6.897, 9.717, 7.559], [10.351, 1.482, 0.138], [7.382, 7.571, 1.643], [6.433, 9.645, 2.771], [1.183, 5.887, 3.583], [3.925, 10.067, 1.861], [7.952, 1.569, 6.398], [3.749, 5.315, 3.776], [1.352, 0.017, 3.594], [10.343, 4.073, 10.33], [6.689, 0.739, 4.312], [1.323, 6.752, 9.75], [3.661, 5.389, 9.604], [1.241, 4.321, 8.295], [8.082, 2.761, 10.473], [4.429, 1.739, 2.935]], "Si": [[5.039, 6.05, 7.366], [9.539, 2.836, 0.597], [1.685, 7.453, 3.503], [1.401, 8.221, 6.384], [1.293, 0.63, 0.241], [2.392, 0.005, 4.874], [2.252, 4.838, 3.001], [3.003, 2.424, 2.214], [7.092, 1.459, 10.237], [7.641, 0.63, 7.812], [3.777, 5.039, 0.625], [3.881, 1.742, 6.614], [10.186, 4.517, 8.535], [3.722, 8.632, 1.247], [1.517, 2.719, 5.021], [9.061, 7.102, 9.912], [2.374, 10.028, 7.852], [5.482, 2.656, 1.909], [0.227, 9.765, 2.63], [6.796, 2.044, 5.246], [6.709, 7.039, 5.193], [2.589, 4.219, 7.366], [9.122, 2.873, 6.027], [8.203, 3.78, 3.149], [6.247, 7.023, 0.504], [8.903, 8.175, 5.869]]}}, "run_times": ["melt and quench on the learned potential PET-MAD-S 1.6 (with VASP's single points, to correct its pressure), 6 runs (97 to 105 atoms): 5,355 to 7,822 s each on 4 vCPUs (AMD EPYC).", "r²SCAN+rVV10 relaxation in VASP, 6 runs (97 to 105 atoms): 153 to 787 s each on 16 vCPUs (AMD EPYC, Intel Xeon).", "r²SCAN response to a field in VASP, 4 runs (97 to 105 atoms): 560 to 1,214 s each on 16 vCPUs (AMD EPYC).", "r²SCAN+rVV10 force constants in VASP, 4 runs (97 to 105 atoms): 320 to 620 s each on 16 vCPUs (AMD EPYC, Intel Xeon).", "r²SCAN+rVV10 elastic constants in VASP, 6 runs (97 to 105 atoms): 544 to 832 s each on 16 vCPUs (AMD EPYC, Intel Xeon).", "HSE06 levels in VASP, 4 runs (97 to 105 atoms): 96 to 132 s each on 16 vCPUs (AMD EPYC).", "r²SCAN optical spectrum in VASP, 4 runs (97 to 105 atoms): 319 to 466 s each on 16 vCPUs (AMD EPYC, Intel Xeon)."]}